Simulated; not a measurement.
{"formula": "Rb2ZrTe3", "space_group": "C2/c", "property": "relaxed structure and formation energy", "method": {"name": "r²SCAN+rVV10", "program": "dft"}, "notes": ["A learned potential took the relaxation's first steps, and DFT finished it. No distortion of lower symmetry was looked for, except any that an order of spins or orbitals brings, so the crystal may be unstable against one.", "The values with spin–orbit coupling rest on a further run, with no atom moved. All the others leave it out.", "The hull is built from a list of measured and predicted phases of these elements, in the same method. Most of those were relaxed by a learned potential and then loosely by DFT, which in a few left the potential's cell as it was.", "In our tests the cohesive energies of 22 transition metals missed by 0.4 eV per atom on average, and a compound carries its elements' errors in proportion.", "A label such as Te1 counts that element's sites, in the structure's order.", "The formation energy is relative to bcc Rb, ω-Zr (lower in r²SCAN+rVV10 than its usual form) and trigonal Te.", "Without spin–orbit coupling, a narrow gap in r²SCAN+rVV10 of a compound of Sb, Te, Hg or Tl can be too wide as well as too narrow."], "structure": {"cell": {"a": 13.202, "b": 9.68, "c": 7.721, "beta": 95.37}, "sites": [["Rb", "8f", 0.1544, 0.1723, 0.1972], ["Zr", "4e", 0, 0.584, 0.25], ["Te", "4e", 0, 0.8619, 0.25], ["Te", "8f", 0.1481, 0.471, 0.5001]], "relaxed_in": "r²SCAN+rVV10", "before_relaxation": {"source": "a calculated one from the Alexandria database", "space_group": "C2/c", "cell": {"a": 13.819, "b": 9.725, "c": 7.786, "beta": 96.03}, "sites": [["Rb", "8f", 0.1566, 0.1677, 0.1964], ["Zr", "4e", 0, 0.5842, 0.25], ["Te", "4e", 0, 0.8623, 0.25], ["Te", "8f", 0.1428, 0.4721, 0.5036]]}}, "values": {"formation_energy_eV_per_atom": -1.208, "energy_above_hull_meV_per_atom": 10, "cohesive_energy_eV_per_atom": 3.73, "band_gap_eV": 1.16, "gap_is_direct": false, "least_direct_gap_eV": 1.2, "density_g_per_cm3": 4.36, "volume_Å3_per_atom": 40.93, "magnetic_order": "none", "formation_energy_with_spin_orbit_eV_per_atom": -1.203, "band_gap_with_spin_orbit_eV": 1.12, "least_direct_gap_with_spin_orbit_eV": 1.12, "dimensions_of_bonding": 3, "is_polar": false, "nearest_neighbours_Å": {"Zr–Te": 2.69, "Rb–Te": 3.61}, "neighbours": {"Rb": "6 Te at 3.61 to 3.86 Å", "Zr": "5 Te (1 at 2.69, 2 at 2.84 and 2 at 2.92 Å)", "Te1": "1 Zr at 2.69 Å and 4 Rb (2 at 3.68 and 2 at 3.86 Å)", "Te2": "2 Zr at 2.84 and 2.92 Å (93° apart) and 4 Rb at 3.61 to 3.77 Å"}, "lowest_mixture_of_other_formulas": [{"formula": "Rb4ZrTe4", "space_group": "P4_2/nmc", "share_of_atoms": 0.75, "formation_energy_eV_per_atom": -1.233, "structure_is_from": "Alexandria"}, {"formula": "ZrTe2", "space_group": "P-3m1", "share_of_atoms": 0.25, "formation_energy_eV_per_atom": -1.057, "structure_is_from": "the Materials Project"}], "energy_above_that_mixture_meV_per_atom": -18}, "notes_on_the_results": {"notes": ["Through its 5 Te, Zr shares edges with 2 Zr. That count leaves out Rb.", "The crystal lies 10 meV per atom above another structure of this formula, one from the Materials Project in space group P2_1/c. That structure has a formation energy of −1.218 eV per atom and 38.3 Å³ per atom, and is listed with 24 atoms in its primitive cell. On its own mesh of k-points, that structure's gap is 0.5 eV in r²SCAN+rVV10 (a full calculation, which looks between those k-points, may find it up to 1 eV narrower, or closed). The Materials Project or the COD lists a sample in that space group.", "No moments survive from a start with parallel spins.", "The band gap is indirect, from Γ to the zone-boundary point k = (1, 0, 0). The least direct gap lies at the zone-boundary point k = (1, 0, 0). Here k is in the reciprocal axes of the conventional cell."], "on_the_method": {"known_error": "On compounds with a large volume per atom in our tests, it missed measured formation enthalpies by 0.06 eV per atom and volumes by 1.7% on average. Its competing phases and elements may have used any of our builds. Put on one zero, their energies agreed within 0.13 meV per atom in nine of ten, but about one magnetic run in fifty ended in another state."}}, "run_times": {"relaxation_and_ground_state": ["The learned potential PET-MAD, first guess at the structure, which DFT may not use (12 atoms): 12 s on 4 vCPUs (AMD EPYC).", "r²SCAN+rVV10 single point, 2 runs (12 atoms): 17 s (18 k-points) and 28 s (24 k-points, spin-polarised) on 4 vCPUs (Intel Xeon).", "r²SCAN+rVV10 relaxation, 2 runs (12 atoms): 11 s (80 k-points, 5 steps) and 39 s (24 k-points, 7 steps) on 16 vCPUs.", "r²SCAN+rVV10 single point with band energies, 2 runs (12 atoms, 24 k-points): 24 s (bands at 76 k-points) and 33 s (bands at 39 k-points) on 16 vCPUs (Intel Xeon).", "r²SCAN+rVV10 single point with band energies (12 atoms, 24 k-points, bands at 8 k-points): 18 s on 4 vCPUs (Intel Xeon).", "r²SCAN+rVV10+SOC single point with band energies (12 atoms, 18 k-points, bands at 10 k-points): 22 s on 16 vCPUs (Intel Xeon).", "Together these used 39 vCPU-minutes."]}}